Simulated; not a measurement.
{"series": "infrared bands: on several surfaces: Si(nPr)(OMe)₃ binds at X–H and loses OMe as MeOH", "what_changes": "the surface", "about": "These values are gathered from the members' own records, and the series may have further members that aren't given here. A pair of members is compared in the methods that have both. The methods disagree on it if two put it in opposite orders, each by more than any stated margin, and it's otherwise too close to tell if one is within that margin. Signs are counted likewise. A percentage is null where the mean size is within the margin. Agreement between methods doesn't show that they're right.", "quantities": [{"quantity": "the harmonic wavenumber of the mean C–H stretch of CH₃ on O, after the step, in cm⁻¹", "methods_and_checks": [{"for": ["Si(100)-(2×1), with one H on each dimer atom"], "about": "Plane-wave PAW DFT on slabs in VASP 6.6.1, with each method's force constants at its own minimum, for the atoms around the named group alone. In the quantity's name, M stands for an added group's central atom, A for one of the face's own atoms other than C, N, O or a chalcogen, and Hal for a halogen. A mean is over r²SCAN+rVV10's modes of that motion, by our code's assignment, whatever their phase or intensity, so neither it nor a highest mode need be where a member's band peaks. The other methods' modes are matched to those. Anharmonicity, which these values lack, lowers a stretch of H by about 4%, or more if it's hydrogen-bonded. Against 31 measured bands of groups on semiconductors, r²SCAN+rVV10's wavenumbers (with anharmonicity for stretches of H, and otherwise harmonic) are a median 0.6% off, or 12 cm⁻¹, with 12 too high. 30 are within 6%, and the worst is 7% off. Of 23 differences of 20 cm⁻¹ or more between like bands, 23 have the right sign, and their median error is 30%. That passed our marks, which were a median of 2.5%, nine in ten within 6%, four signs in five, and differences to 50%."}, {"for": ["amorphous SiO₂ with 4.1 OH per nm²", "α-cristobalite SiO₂(101) with 4.9 single silanols per nm²", "β-Si₃N₄(0001) with 6.0 NH₂ and 6.0 NH per nm²"], "about": "Plane-wave PAW DFT on slabs in VASP 6.6.1, with each method's force constants at its own minimum, for the atoms around the named group alone. In the quantity's name, M stands for an added group's central atom, A for one of the face's own atoms other than C, N, O or a chalcogen, and Hal for a halogen. A mean is over r²SCAN+rVV10's modes of that motion, by our code's assignment, whatever their phase or intensity, so neither it nor a highest mode need be where a member's band peaks. The other methods' modes are matched to those. Anharmonicity, which these values lack, lowers a stretch of H by about 4%, or more if it's hydrogen-bonded. Against 27 measured bands of groups on oxides and nitrides, mostly as powders or films, r²SCAN+rVV10's wavenumbers (with anharmonicity for stretches of H, and otherwise harmonic) are a median 1.5% off, or 27 cm⁻¹, with 11 too high. 25 are within 6%, and the worst is 9% off. Of 24 differences of 20 cm⁻¹ or more between like bands, 19 have the right sign, and their median error is 60%. 2 more measured bands couldn't be matched with a calculated one. 1 hadn't finished, and couldn't turn the verdict. That missed our marks, which were a median of 2.5%, nine in ten within 6%, four signs in five, and differences to 50%."}], "members": [{"member": "Si(100)-(2×1), with one H on each dimer atom", "r²SCAN+rVV10": 3036.0, "rev-vdW-DF2": 2952.0, "PBEsol": 2954.0}, {"member": "amorphous SiO₂ with 4.1 OH per nm²", "r²SCAN+rVV10": 3077.0, "rev-vdW-DF2": 2992.0, "PBEsol": 3002.0}, {"member": "α-cristobalite SiO₂(101) with 4.9 single silanols per nm²", "r²SCAN+rVV10": 3078.0, "rev-vdW-DF2": 2997.0, "PBEsol": 3005.0}, {"member": "β-Si₃N₄(0001) with 6.0 NH₂ and 6.0 NH per nm²", "r²SCAN+rVV10": 3033.0, "rev-vdW-DF2": 2951.0, "PBEsol": 2961.0}], "agreement": {"margin": 10.0, "all methods": {"on_each_member's_sign": {"agree": 4, "disagree": 0}, "on_each_pair's_order": {"agree": 4, "disagree": 0, "too_close_to_tell": 2}}, "rev-vdW-DF2 against r²SCAN+rVV10": {"on_each_member's_sign": {"agree": 4, "disagree": 0}, "on_each_pair's_order": {"agree": 4, "disagree": 0, "too_close_to_tell": 2}, "mean_difference": -83.0, "mean_absolute_difference_as_percent_of_the_mean_size": 2.7, "mean_absolute_difference_in_changes_between_members_as_percent_of_their_mean_size": 8.0}, "PBEsol against r²SCAN+rVV10": {"on_each_member's_sign": {"agree": 4, "disagree": 0}, "on_each_pair's_order": {"agree": 4, "disagree": 0, "too_close_to_tell": 2}, "mean_difference": -75.5, "mean_absolute_difference_as_percent_of_the_mean_size": 2.5, "mean_absolute_difference_in_changes_between_members_as_percent_of_their_mean_size": 18.2}}}, {"quantity": "the harmonic wavenumber of the mean C–H stretch of CH₃ on C, after the step, in cm⁻¹", "methods_and_checks": [{"for": ["Si(100)-(2×1), with one H on each dimer atom"], "about": "Plane-wave PAW DFT on slabs in VASP 6.6.1, with each method's force constants at its own minimum, for the atoms around the named group alone. In the quantity's name, M stands for an added group's central atom, A for one of the face's own atoms other than C, N, O or a chalcogen, and Hal for a halogen. A mean is over r²SCAN+rVV10's modes of that motion, by our code's assignment, whatever their phase or intensity, so neither it nor a highest mode need be where a member's band peaks. The other methods' modes are matched to those. Anharmonicity, which these values lack, lowers a stretch of H by about 4%, or more if it's hydrogen-bonded. Against 31 measured bands of groups on semiconductors, r²SCAN+rVV10's wavenumbers (with anharmonicity for stretches of H, and otherwise harmonic) are a median 0.6% off, or 12 cm⁻¹, with 12 too high. 30 are within 6%, and the worst is 7% off. Of 23 differences of 20 cm⁻¹ or more between like bands, 23 have the right sign, and their median error is 30%. That passed our marks, which were a median of 2.5%, nine in ten within 6%, four signs in five, and differences to 50%."}, {"for": ["amorphous SiO₂ with 4.1 OH per nm²", "α-cristobalite SiO₂(101) with 4.9 single silanols per nm²", "β-Si₃N₄(0001) with 6.0 NH₂ and 6.0 NH per nm²"], "about": "Plane-wave PAW DFT on slabs in VASP 6.6.1, with each method's force constants at its own minimum, for the atoms around the named group alone. In the quantity's name, M stands for an added group's central atom, A for one of the face's own atoms other than C, N, O or a chalcogen, and Hal for a halogen. A mean is over r²SCAN+rVV10's modes of that motion, by our code's assignment, whatever their phase or intensity, so neither it nor a highest mode need be where a member's band peaks. The other methods' modes are matched to those. Anharmonicity, which these values lack, lowers a stretch of H by about 4%, or more if it's hydrogen-bonded. Against 27 measured bands of groups on oxides and nitrides, mostly as powders or films, r²SCAN+rVV10's wavenumbers (with anharmonicity for stretches of H, and otherwise harmonic) are a median 1.5% off, or 27 cm⁻¹, with 11 too high. 25 are within 6%, and the worst is 9% off. Of 24 differences of 20 cm⁻¹ or more between like bands, 19 have the right sign, and their median error is 60%. 2 more measured bands couldn't be matched with a calculated one. 1 hadn't finished, and couldn't turn the verdict. That missed our marks, which were a median of 2.5%, nine in ten within 6%, four signs in five, and differences to 50%."}], "members": [{"member": "Si(100)-(2×1), with one H on each dimer atom", "r²SCAN+rVV10": 3060.0, "rev-vdW-DF2": 2975.0, "PBEsol": 2993.0}, {"member": "amorphous SiO₂ with 4.1 OH per nm²", "r²SCAN+rVV10": 3068.0, "rev-vdW-DF2": 2984.0, "PBEsol": 3006.0}, {"member": "α-cristobalite SiO₂(101) with 4.9 single silanols per nm²", "r²SCAN+rVV10": 3062.0, "rev-vdW-DF2": 2981.0, "PBEsol": 2994.0}, {"member": "β-Si₃N₄(0001) with 6.0 NH₂ and 6.0 NH per nm²", "r²SCAN+rVV10": 3050.0, "rev-vdW-DF2": 2967.0, "PBEsol": 2985.0}], "agreement": {"margin": 10.0, "all methods": {"on_each_member's_sign": {"agree": 4, "disagree": 0}, "on_each_pair's_order": {"agree": 1, "disagree": 0, "too_close_to_tell": 5}}, "rev-vdW-DF2 against r²SCAN+rVV10": {"on_each_member's_sign": {"agree": 4, "disagree": 0}, "on_each_pair's_order": {"agree": 2, "disagree": 0, "too_close_to_tell": 4}, "mean_difference": -83.2, "mean_absolute_difference_as_percent_of_the_mean_size": 2.7, "mean_absolute_difference_in_changes_between_members_as_percent_of_their_mean_size": null}, "PBEsol against r²SCAN+rVV10": {"on_each_member's_sign": {"agree": 4, "disagree": 0}, "on_each_pair's_order": {"agree": 1, "disagree": 0, "too_close_to_tell": 5}, "mean_difference": -65.5, "mean_absolute_difference_as_percent_of_the_mean_size": 2.1, "mean_absolute_difference_in_changes_between_members_as_percent_of_their_mean_size": null}}}, {"quantity": "the harmonic wavenumber of the mean C–H stretch of CH₂ on two C, after the step, in cm⁻¹", "methods_and_checks": [{"for": ["Si(100)-(2×1), with one H on each dimer atom"], "about": "Plane-wave PAW DFT on slabs in VASP 6.6.1, with each method's force constants at its own minimum, for the atoms around the named group alone. In the quantity's name, M stands for an added group's central atom, A for one of the face's own atoms other than C, N, O or a chalcogen, and Hal for a halogen. A mean is over r²SCAN+rVV10's modes of that motion, by our code's assignment, whatever their phase or intensity, so neither it nor a highest mode need be where a member's band peaks. The other methods' modes are matched to those. Anharmonicity, which these values lack, lowers a stretch of H by about 4%, or more if it's hydrogen-bonded. Against 31 measured bands of groups on semiconductors, r²SCAN+rVV10's wavenumbers (with anharmonicity for stretches of H, and otherwise harmonic) are a median 0.6% off, or 12 cm⁻¹, with 12 too high. 30 are within 6%, and the worst is 7% off. Of 23 differences of 20 cm⁻¹ or more between like bands, 23 have the right sign, and their median error is 30%. That passed our marks, which were a median of 2.5%, nine in ten within 6%, four signs in five, and differences to 50%."}, {"for": ["amorphous SiO₂ with 4.1 OH per nm²", "α-cristobalite SiO₂(101) with 4.9 single silanols per nm²", "β-Si₃N₄(0001) with 6.0 NH₂ and 6.0 NH per nm²"], "about": "Plane-wave PAW DFT on slabs in VASP 6.6.1, with each method's force constants at its own minimum, for the atoms around the named group alone. In the quantity's name, M stands for an added group's central atom, A for one of the face's own atoms other than C, N, O or a chalcogen, and Hal for a halogen. A mean is over r²SCAN+rVV10's modes of that motion, by our code's assignment, whatever their phase or intensity, so neither it nor a highest mode need be where a member's band peaks. The other methods' modes are matched to those. Anharmonicity, which these values lack, lowers a stretch of H by about 4%, or more if it's hydrogen-bonded. Against 27 measured bands of groups on oxides and nitrides, mostly as powders or films, r²SCAN+rVV10's wavenumbers (with anharmonicity for stretches of H, and otherwise harmonic) are a median 1.5% off, or 27 cm⁻¹, with 11 too high. 25 are within 6%, and the worst is 9% off. Of 24 differences of 20 cm⁻¹ or more between like bands, 19 have the right sign, and their median error is 60%. 2 more measured bands couldn't be matched with a calculated one. 1 hadn't finished, and couldn't turn the verdict. That missed our marks, which were a median of 2.5%, nine in ten within 6%, four signs in five, and differences to 50%."}], "members": [{"member": "Si(100)-(2×1), with one H on each dimer atom", "r²SCAN+rVV10": 3008.0, "rev-vdW-DF2": 2925.0, "PBEsol": 2937.0}, {"member": "amorphous SiO₂ with 4.1 OH per nm²", "r²SCAN+rVV10": 3028.0, "rev-vdW-DF2": 2947.0, "PBEsol": 2965.0}, {"member": "α-cristobalite SiO₂(101) with 4.9 single silanols per nm²", "r²SCAN+rVV10": 3040.0, "rev-vdW-DF2": 2960.0, "PBEsol": 2973.0}, {"member": "β-Si₃N₄(0001) with 6.0 NH₂ and 6.0 NH per nm²", "r²SCAN+rVV10": 3029.0, "rev-vdW-DF2": 2951.0, "PBEsol": 2963.0}], "agreement": {"margin": 10.0, "all methods": {"on_each_member's_sign": {"agree": 4, "disagree": 0}, "on_each_pair's_order": {"agree": 3, "disagree": 0, "too_close_to_tell": 3}}, "rev-vdW-DF2 against r²SCAN+rVV10": {"on_each_member's_sign": {"agree": 4, "disagree": 0}, "on_each_pair's_order": {"agree": 4, "disagree": 0, "too_close_to_tell": 2}, "mean_difference": -80.5, "mean_absolute_difference_as_percent_of_the_mean_size": 2.7, "mean_absolute_difference_in_changes_between_members_as_percent_of_their_mean_size": 16.5}, "PBEsol against r²SCAN+rVV10": {"on_each_member's_sign": {"agree": 4, "disagree": 0}, "on_each_pair's_order": {"agree": 3, "disagree": 0, "too_close_to_tell": 3}, "mean_difference": -66.8, "mean_absolute_difference_as_percent_of_the_mean_size": 2.2, "mean_absolute_difference_in_changes_between_members_as_percent_of_their_mean_size": 25.8}}}, {"quantity": "the harmonic wavenumber of the mean C–H stretch of CH₂ on C and M, after the step, in cm⁻¹", "methods_and_checks": [{"for": ["Si(100)-(2×1), with one H on each dimer atom"], "about": "Plane-wave PAW DFT on slabs in VASP 6.6.1, with each method's force constants at its own minimum, for the atoms around the named group alone. In the quantity's name, M stands for an added group's central atom, A for one of the face's own atoms other than C, N, O or a chalcogen, and Hal for a halogen. A mean is over r²SCAN+rVV10's modes of that motion, by our code's assignment, whatever their phase or intensity, so neither it nor a highest mode need be where a member's band peaks. The other methods' modes are matched to those. Anharmonicity, which these values lack, lowers a stretch of H by about 4%, or more if it's hydrogen-bonded. Against 31 measured bands of groups on semiconductors, r²SCAN+rVV10's wavenumbers (with anharmonicity for stretches of H, and otherwise harmonic) are a median 0.6% off, or 12 cm⁻¹, with 12 too high. 30 are within 6%, and the worst is 7% off. Of 23 differences of 20 cm⁻¹ or more between like bands, 23 have the right sign, and their median error is 30%. That passed our marks, which were a median of 2.5%, nine in ten within 6%, four signs in five, and differences to 50%."}, {"for": ["amorphous SiO₂ with 4.1 OH per nm²", "α-cristobalite SiO₂(101) with 4.9 single silanols per nm²", "β-Si₃N₄(0001) with 6.0 NH₂ and 6.0 NH per nm²"], "about": "Plane-wave PAW DFT on slabs in VASP 6.6.1, with each method's force constants at its own minimum, for the atoms around the named group alone. In the quantity's name, M stands for an added group's central atom, A for one of the face's own atoms other than C, N, O or a chalcogen, and Hal for a halogen. A mean is over r²SCAN+rVV10's modes of that motion, by our code's assignment, whatever their phase or intensity, so neither it nor a highest mode need be where a member's band peaks. The other methods' modes are matched to those. Anharmonicity, which these values lack, lowers a stretch of H by about 4%, or more if it's hydrogen-bonded. Against 27 measured bands of groups on oxides and nitrides, mostly as powders or films, r²SCAN+rVV10's wavenumbers (with anharmonicity for stretches of H, and otherwise harmonic) are a median 1.5% off, or 27 cm⁻¹, with 11 too high. 25 are within 6%, and the worst is 9% off. Of 24 differences of 20 cm⁻¹ or more between like bands, 19 have the right sign, and their median error is 60%. 2 more measured bands couldn't be matched with a calculated one. 1 hadn't finished, and couldn't turn the verdict. That missed our marks, which were a median of 2.5%, nine in ten within 6%, four signs in five, and differences to 50%."}], "members": [{"member": "Si(100)-(2×1), with one H on each dimer atom", "note": "Here it's the mean C–H stretch of CH₂ on C and Si.", "r²SCAN+rVV10": 3013.0, "rev-vdW-DF2": 2931.0, "PBEsol": 2947.0}, {"member": "amorphous SiO₂ with 4.1 OH per nm²", "note": "Here it's the mean C–H stretch of CH₂ on C and Si.", "r²SCAN+rVV10": 3014.0, "rev-vdW-DF2": 2933.0, "PBEsol": 2951.0}, {"member": "α-cristobalite SiO₂(101) with 4.9 single silanols per nm²", "note": "Here it's the mean C–H stretch of CH₂ on C and Si.", "r²SCAN+rVV10": 3019.0, "rev-vdW-DF2": 2936.0, "PBEsol": 2956.0}, {"member": "β-Si₃N₄(0001) with 6.0 NH₂ and 6.0 NH per nm²", "note": "Here it's the mean C–H stretch of CH₂ on C and Si.", "r²SCAN+rVV10": 2997.0, "rev-vdW-DF2": 2918.0, "PBEsol": 2936.0}], "agreement": {"margin": 10.0, "all methods": {"on_each_member's_sign": {"agree": 4, "disagree": 0}, "on_each_pair's_order": {"agree": 3, "disagree": 0, "too_close_to_tell": 3}}, "rev-vdW-DF2 against r²SCAN+rVV10": {"on_each_member's_sign": {"agree": 4, "disagree": 0}, "on_each_pair's_order": {"agree": 3, "disagree": 0, "too_close_to_tell": 3}, "mean_difference": -81.2, "mean_absolute_difference_as_percent_of_the_mean_size": 2.7, "mean_absolute_difference_in_changes_between_members_as_percent_of_their_mean_size": 19.4}, "PBEsol against r²SCAN+rVV10": {"on_each_member's_sign": {"agree": 4, "disagree": 0}, "on_each_pair's_order": {"agree": 3, "disagree": 0, "too_close_to_tell": 3}, "mean_difference": -63.2, "mean_absolute_difference_as_percent_of_the_mean_size": 2.1, "mean_absolute_difference_in_changes_between_members_as_percent_of_their_mean_size": 22.4}}}, {"quantity": "the harmonic wavenumber of the mean scissor of CH₂ on C and M, after the step, in cm⁻¹", "methods_and_checks": [{"for": ["Si(100)-(2×1), with one H on each dimer atom"], "about": "Plane-wave PAW DFT on slabs in VASP 6.6.1, with each method's force constants at its own minimum, for the atoms around the named group alone. In the quantity's name, M stands for an added group's central atom, A for one of the face's own atoms other than C, N, O or a chalcogen, and Hal for a halogen. A mean is over r²SCAN+rVV10's modes of that motion, by our code's assignment, whatever their phase or intensity, so neither it nor a highest mode need be where a member's band peaks. The other methods' modes are matched to those. Anharmonicity, which these values lack, lowers a stretch of H by about 4%, or more if it's hydrogen-bonded. Against 31 measured bands of groups on semiconductors, r²SCAN+rVV10's wavenumbers (with anharmonicity for stretches of H, and otherwise harmonic) are a median 0.6% off, or 12 cm⁻¹, with 12 too high. 30 are within 6%, and the worst is 7% off. Of 23 differences of 20 cm⁻¹ or more between like bands, 23 have the right sign, and their median error is 30%. That passed our marks, which were a median of 2.5%, nine in ten within 6%, four signs in five, and differences to 50%."}, {"for": ["amorphous SiO₂ with 4.1 OH per nm²", "α-cristobalite SiO₂(101) with 4.9 single silanols per nm²", "β-Si₃N₄(0001) with 6.0 NH₂ and 6.0 NH per nm²"], "about": "Plane-wave PAW DFT on slabs in VASP 6.6.1, with each method's force constants at its own minimum, for the atoms around the named group alone. In the quantity's name, M stands for an added group's central atom, A for one of the face's own atoms other than C, N, O or a chalcogen, and Hal for a halogen. A mean is over r²SCAN+rVV10's modes of that motion, by our code's assignment, whatever their phase or intensity, so neither it nor a highest mode need be where a member's band peaks. The other methods' modes are matched to those. Anharmonicity, which these values lack, lowers a stretch of H by about 4%, or more if it's hydrogen-bonded. Against 27 measured bands of groups on oxides and nitrides, mostly as powders or films, r²SCAN+rVV10's wavenumbers (with anharmonicity for stretches of H, and otherwise harmonic) are a median 1.5% off, or 27 cm⁻¹, with 11 too high. 25 are within 6%, and the worst is 9% off. Of 24 differences of 20 cm⁻¹ or more between like bands, 19 have the right sign, and their median error is 60%. 2 more measured bands couldn't be matched with a calculated one. 1 hadn't finished, and couldn't turn the verdict. That missed our marks, which were a median of 2.5%, nine in ten within 6%, four signs in five, and differences to 50%."}], "members": [{"member": "Si(100)-(2×1), with one H on each dimer atom", "note": "Here it's the mean scissor of CH₂ on C and Si.", "r²SCAN+rVV10": 1426.0, "rev-vdW-DF2": 1388.0, "PBEsol": 1363.0}, {"member": "amorphous SiO₂ with 4.1 OH per nm²", "note": "Here it's the mean scissor of CH₂ on C and Si.", "r²SCAN+rVV10": 1431.0, "rev-vdW-DF2": 1389.0, "PBEsol": 1366.0}, {"member": "α-cristobalite SiO₂(101) with 4.9 single silanols per nm²", "note": "Here it's the mean scissor of CH₂ on C and Si.", "r²SCAN+rVV10": 1432.0, "rev-vdW-DF2": 1391.0, "PBEsol": 1365.0}, {"member": "β-Si₃N₄(0001) with 6.0 NH₂ and 6.0 NH per nm²", "note": "Here it's the mean scissor of CH₂ on C and Si.", "r²SCAN+rVV10": 1434.0, "rev-vdW-DF2": 1397.0, "PBEsol": 1371.0}], "agreement": {"margin": 10.0, "all methods": {"on_each_member's_sign": {"agree": 4, "disagree": 0}, "on_each_pair's_order": {"agree": 0, "disagree": 0, "too_close_to_tell": 6}}, "rev-vdW-DF2 against r²SCAN+rVV10": {"on_each_member's_sign": {"agree": 4, "disagree": 0}, "on_each_pair's_order": {"agree": 0, "disagree": 0, "too_close_to_tell": 6}, "mean_difference": -39.5, "mean_absolute_difference_as_percent_of_the_mean_size": 2.8, "mean_absolute_difference_in_changes_between_members_as_percent_of_their_mean_size": null}, "PBEsol against r²SCAN+rVV10": {"on_each_member's_sign": {"agree": 4, "disagree": 0}, "on_each_pair's_order": {"agree": 0, "disagree": 0, "too_close_to_tell": 6}, "mean_difference": -64.5, "mean_absolute_difference_as_percent_of_the_mean_size": 4.5, "mean_absolute_difference_in_changes_between_members_as_percent_of_their_mean_size": null}}}, {"quantity": "the harmonic wavenumber of the mean umbrella of CH₃ on O, after the step, in cm⁻¹", "methods_and_checks": [{"for": ["Si(100)-(2×1), with one H on each dimer atom"], "about": "Plane-wave PAW DFT on slabs in VASP 6.6.1, with each method's force constants at its own minimum, for the atoms around the named group alone. In the quantity's name, M stands for an added group's central atom, A for one of the face's own atoms other than C, N, O or a chalcogen, and Hal for a halogen. A mean is over r²SCAN+rVV10's modes of that motion, by our code's assignment, whatever their phase or intensity, so neither it nor a highest mode need be where a member's band peaks. The other methods' modes are matched to those. Anharmonicity, which these values lack, lowers a stretch of H by about 4%, or more if it's hydrogen-bonded. Against 31 measured bands of groups on semiconductors, r²SCAN+rVV10's wavenumbers (with anharmonicity for stretches of H, and otherwise harmonic) are a median 0.6% off, or 12 cm⁻¹, with 12 too high. 30 are within 6%, and the worst is 7% off. Of 23 differences of 20 cm⁻¹ or more between like bands, 23 have the right sign, and their median error is 30%. That passed our marks, which were a median of 2.5%, nine in ten within 6%, four signs in five, and differences to 50%."}, {"for": ["amorphous SiO₂ with 4.1 OH per nm²", "α-cristobalite SiO₂(101) with 4.9 single silanols per nm²", "β-Si₃N₄(0001) with 6.0 NH₂ and 6.0 NH per nm²"], "about": "Plane-wave PAW DFT on slabs in VASP 6.6.1, with each method's force constants at its own minimum, for the atoms around the named group alone. In the quantity's name, M stands for an added group's central atom, A for one of the face's own atoms other than C, N, O or a chalcogen, and Hal for a halogen. A mean is over r²SCAN+rVV10's modes of that motion, by our code's assignment, whatever their phase or intensity, so neither it nor a highest mode need be where a member's band peaks. The other methods' modes are matched to those. Anharmonicity, which these values lack, lowers a stretch of H by about 4%, or more if it's hydrogen-bonded. Against 27 measured bands of groups on oxides and nitrides, mostly as powders or films, r²SCAN+rVV10's wavenumbers (with anharmonicity for stretches of H, and otherwise harmonic) are a median 1.5% off, or 27 cm⁻¹, with 11 too high. 25 are within 6%, and the worst is 9% off. Of 24 differences of 20 cm⁻¹ or more between like bands, 19 have the right sign, and their median error is 60%. 2 more measured bands couldn't be matched with a calculated one. 1 hadn't finished, and couldn't turn the verdict. That missed our marks, which were a median of 2.5%, nine in ten within 6%, four signs in five, and differences to 50%."}], "members": [{"member": "Si(100)-(2×1), with one H on each dimer atom", "r²SCAN+rVV10": 1462.0, "rev-vdW-DF2": 1420.0, "PBEsol": 1396.0}, {"member": "amorphous SiO₂ with 4.1 OH per nm²", "r²SCAN+rVV10": 1475.0, "rev-vdW-DF2": 1431.0, "PBEsol": 1411.0}, {"member": "α-cristobalite SiO₂(101) with 4.9 single silanols per nm²", "r²SCAN+rVV10": 1475.0, "rev-vdW-DF2": 1432.0, "PBEsol": 1412.0}, {"member": "β-Si₃N₄(0001) with 6.0 NH₂ and 6.0 NH per nm²", "r²SCAN+rVV10": 1467.0, "rev-vdW-DF2": 1425.0, "PBEsol": 1404.0}], "agreement": {"margin": 10.0, "all methods": {"on_each_member's_sign": {"agree": 4, "disagree": 0}, "on_each_pair's_order": {"agree": 2, "disagree": 0, "too_close_to_tell": 4}}, "rev-vdW-DF2 against r²SCAN+rVV10": {"on_each_member's_sign": {"agree": 4, "disagree": 0}, "on_each_pair's_order": {"agree": 2, "disagree": 0, "too_close_to_tell": 4}, "mean_difference": -42.8, "mean_absolute_difference_as_percent_of_the_mean_size": 2.9, "mean_absolute_difference_in_changes_between_members_as_percent_of_their_mean_size": null}, "PBEsol against r²SCAN+rVV10": {"on_each_member's_sign": {"agree": 4, "disagree": 0}, "on_each_pair's_order": {"agree": 2, "disagree": 0, "too_close_to_tell": 4}, "mean_difference": -64.0, "mean_absolute_difference_as_percent_of_the_mean_size": 4.4, "mean_absolute_difference_in_changes_between_members_as_percent_of_their_mean_size": null}}}, {"quantity": "the harmonic wavenumber of the highest heavy-atom stretch of CH₃ on C, after the step, in cm⁻¹", "methods_and_checks": [{"for": ["Si(100)-(2×1), with one H on each dimer atom"], "about": "Plane-wave PAW DFT on slabs in VASP 6.6.1, with each method's force constants at its own minimum, for the atoms around the named group alone. In the quantity's name, M stands for an added group's central atom, A for one of the face's own atoms other than C, N, O or a chalcogen, and Hal for a halogen. A mean is over r²SCAN+rVV10's modes of that motion, by our code's assignment, whatever their phase or intensity, so neither it nor a highest mode need be where a member's band peaks. The other methods' modes are matched to those. Anharmonicity, which these values lack, lowers a stretch of H by about 4%, or more if it's hydrogen-bonded. Against 31 measured bands of groups on semiconductors, r²SCAN+rVV10's wavenumbers (with anharmonicity for stretches of H, and otherwise harmonic) are a median 0.6% off, or 12 cm⁻¹, with 12 too high. 30 are within 6%, and the worst is 7% off. Of 23 differences of 20 cm⁻¹ or more between like bands, 23 have the right sign, and their median error is 30%. That passed our marks, which were a median of 2.5%, nine in ten within 6%, four signs in five, and differences to 50%."}, {"for": ["amorphous SiO₂ with 4.1 OH per nm²", "β-Si₃N₄(0001) with 6.0 NH₂ and 6.0 NH per nm²"], "about": "Plane-wave PAW DFT on slabs in VASP 6.6.1, with each method's force constants at its own minimum, for the atoms around the named group alone. In the quantity's name, M stands for an added group's central atom, A for one of the face's own atoms other than C, N, O or a chalcogen, and Hal for a halogen. A mean is over r²SCAN+rVV10's modes of that motion, by our code's assignment, whatever their phase or intensity, so neither it nor a highest mode need be where a member's band peaks. The other methods' modes are matched to those. Anharmonicity, which these values lack, lowers a stretch of H by about 4%, or more if it's hydrogen-bonded. Against 27 measured bands of groups on oxides and nitrides, mostly as powders or films, r²SCAN+rVV10's wavenumbers (with anharmonicity for stretches of H, and otherwise harmonic) are a median 1.5% off, or 27 cm⁻¹, with 11 too high. 25 are within 6%, and the worst is 9% off. Of 24 differences of 20 cm⁻¹ or more between like bands, 19 have the right sign, and their median error is 60%. 2 more measured bands couldn't be matched with a calculated one. 1 hadn't finished, and couldn't turn the verdict. That missed our marks, which were a median of 2.5%, nine in ten within 6%, four signs in five, and differences to 50%."}], "members": [{"member": "Si(100)-(2×1), with one H on each dimer atom", "r²SCAN+rVV10": 1048.0, "rev-vdW-DF2": 1023.0, "PBEsol": 1029.0}, {"member": "amorphous SiO₂ with 4.1 OH per nm²", "r²SCAN+rVV10": 1047.0, "rev-vdW-DF2": 1023.0, "PBEsol": 1032.0}, {"member": "β-Si₃N₄(0001) with 6.0 NH₂ and 6.0 NH per nm²", "r²SCAN+rVV10": 1045.0, "rev-vdW-DF2": 1022.0, "PBEsol": 1029.0}], "agreement": {"margin": 10.0, "all methods": {"on_each_member's_sign": {"agree": 3, "disagree": 0}, "on_each_pair's_order": {"agree": 0, "disagree": 0, "too_close_to_tell": 3}}, "rev-vdW-DF2 against r²SCAN+rVV10": {"on_each_member's_sign": {"agree": 3, "disagree": 0}, "on_each_pair's_order": {"agree": 0, "disagree": 0, "too_close_to_tell": 3}, "mean_difference": -24.0, "mean_absolute_difference_as_percent_of_the_mean_size": 2.3, "mean_absolute_difference_in_changes_between_members_as_percent_of_their_mean_size": null}, "PBEsol against r²SCAN+rVV10": {"on_each_member's_sign": {"agree": 3, "disagree": 0}, "on_each_pair's_order": {"agree": 0, "disagree": 0, "too_close_to_tell": 3}, "mean_difference": -16.7, "mean_absolute_difference_as_percent_of_the_mean_size": 1.6, "mean_absolute_difference_in_changes_between_members_as_percent_of_their_mean_size": null}}}, {"quantity": "the harmonic wavenumber of the mean umbrella of CH₃ on C, after the step, in cm⁻¹", "methods_and_checks": [{"for": ["Si(100)-(2×1), with one H on each dimer atom"], "about": "Plane-wave PAW DFT on slabs in VASP 6.6.1, with each method's force constants at its own minimum, for the atoms around the named group alone. In the quantity's name, M stands for an added group's central atom, A for one of the face's own atoms other than C, N, O or a chalcogen, and Hal for a halogen. A mean is over r²SCAN+rVV10's modes of that motion, by our code's assignment, whatever their phase or intensity, so neither it nor a highest mode need be where a member's band peaks. The other methods' modes are matched to those. Anharmonicity, which these values lack, lowers a stretch of H by about 4%, or more if it's hydrogen-bonded. Against 31 measured bands of groups on semiconductors, r²SCAN+rVV10's wavenumbers (with anharmonicity for stretches of H, and otherwise harmonic) are a median 0.6% off, or 12 cm⁻¹, with 12 too high. 30 are within 6%, and the worst is 7% off. Of 23 differences of 20 cm⁻¹ or more between like bands, 23 have the right sign, and their median error is 30%. That passed our marks, which were a median of 2.5%, nine in ten within 6%, four signs in five, and differences to 50%."}, {"for": ["amorphous SiO₂ with 4.1 OH per nm²", "α-cristobalite SiO₂(101) with 4.9 single silanols per nm²", "β-Si₃N₄(0001) with 6.0 NH₂ and 6.0 NH per nm²"], "about": "Plane-wave PAW DFT on slabs in VASP 6.6.1, with each method's force constants at its own minimum, for the atoms around the named group alone. In the quantity's name, M stands for an added group's central atom, A for one of the face's own atoms other than C, N, O or a chalcogen, and Hal for a halogen. A mean is over r²SCAN+rVV10's modes of that motion, by our code's assignment, whatever their phase or intensity, so neither it nor a highest mode need be where a member's band peaks. The other methods' modes are matched to those. Anharmonicity, which these values lack, lowers a stretch of H by about 4%, or more if it's hydrogen-bonded. Against 27 measured bands of groups on oxides and nitrides, mostly as powders or films, r²SCAN+rVV10's wavenumbers (with anharmonicity for stretches of H, and otherwise harmonic) are a median 1.5% off, or 27 cm⁻¹, with 11 too high. 25 are within 6%, and the worst is 9% off. Of 24 differences of 20 cm⁻¹ or more between like bands, 19 have the right sign, and their median error is 60%. 2 more measured bands couldn't be matched with a calculated one. 1 hadn't finished, and couldn't turn the verdict. That missed our marks, which were a median of 2.5%, nine in ten within 6%, four signs in five, and differences to 50%."}], "members": [{"member": "Si(100)-(2×1), with one H on each dimer atom", "r²SCAN+rVV10": 1390.0, "rev-vdW-DF2": 1356.0, "PBEsol": 1333.0}, {"member": "amorphous SiO₂ with 4.1 OH per nm²", "r²SCAN+rVV10": 1396.0, "rev-vdW-DF2": 1362.0, "PBEsol": 1338.0}, {"member": "α-cristobalite SiO₂(101) with 4.9 single silanols per nm²", "r²SCAN+rVV10": 1395.0, "rev-vdW-DF2": 1361.0, "PBEsol": 1339.0}, {"member": "β-Si₃N₄(0001) with 6.0 NH₂ and 6.0 NH per nm²", "r²SCAN+rVV10": 1387.0, "rev-vdW-DF2": 1354.0, "PBEsol": 1331.0}], "agreement": {"margin": 10.0, "all methods": {"on_each_member's_sign": {"agree": 4, "disagree": 0}, "on_each_pair's_order": {"agree": 0, "disagree": 0, "too_close_to_tell": 6}}, "rev-vdW-DF2 against r²SCAN+rVV10": {"on_each_member's_sign": {"agree": 4, "disagree": 0}, "on_each_pair's_order": {"agree": 0, "disagree": 0, "too_close_to_tell": 6}, "mean_difference": -33.8, "mean_absolute_difference_as_percent_of_the_mean_size": 2.4, "mean_absolute_difference_in_changes_between_members_as_percent_of_their_mean_size": null}, "PBEsol against r²SCAN+rVV10": {"on_each_member's_sign": {"agree": 4, "disagree": 0}, "on_each_pair's_order": {"agree": 0, "disagree": 0, "too_close_to_tell": 6}, "mean_difference": -56.8, "mean_absolute_difference_as_percent_of_the_mean_size": 4.1, "mean_absolute_difference_in_changes_between_members_as_percent_of_their_mean_size": null}}}, {"quantity": "the harmonic wavenumber of the highest heavy-atom stretch of CH₃ on O, after the step, in cm⁻¹", "methods_and_checks": [{"for": ["Si(100)-(2×1), with one H on each dimer atom"], "about": "Plane-wave PAW DFT on slabs in VASP 6.6.1, with each method's force constants at its own minimum, for the atoms around the named group alone. In the quantity's name, M stands for an added group's central atom, A for one of the face's own atoms other than C, N, O or a chalcogen, and Hal for a halogen. A mean is over r²SCAN+rVV10's modes of that motion, by our code's assignment, whatever their phase or intensity, so neither it nor a highest mode need be where a member's band peaks. The other methods' modes are matched to those. Anharmonicity, which these values lack, lowers a stretch of H by about 4%, or more if it's hydrogen-bonded. Against 31 measured bands of groups on semiconductors, r²SCAN+rVV10's wavenumbers (with anharmonicity for stretches of H, and otherwise harmonic) are a median 0.6% off, or 12 cm⁻¹, with 12 too high. 30 are within 6%, and the worst is 7% off. Of 23 differences of 20 cm⁻¹ or more between like bands, 23 have the right sign, and their median error is 30%. That passed our marks, which were a median of 2.5%, nine in ten within 6%, four signs in five, and differences to 50%."}, {"for": ["α-cristobalite SiO₂(101) with 4.9 single silanols per nm²", "β-Si₃N₄(0001) with 6.0 NH₂ and 6.0 NH per nm²"], "about": "Plane-wave PAW DFT on slabs in VASP 6.6.1, with each method's force constants at its own minimum, for the atoms around the named group alone. In the quantity's name, M stands for an added group's central atom, A for one of the face's own atoms other than C, N, O or a chalcogen, and Hal for a halogen. A mean is over r²SCAN+rVV10's modes of that motion, by our code's assignment, whatever their phase or intensity, so neither it nor a highest mode need be where a member's band peaks. The other methods' modes are matched to those. Anharmonicity, which these values lack, lowers a stretch of H by about 4%, or more if it's hydrogen-bonded. Against 27 measured bands of groups on oxides and nitrides, mostly as powders or films, r²SCAN+rVV10's wavenumbers (with anharmonicity for stretches of H, and otherwise harmonic) are a median 1.5% off, or 27 cm⁻¹, with 11 too high. 25 are within 6%, and the worst is 9% off. Of 24 differences of 20 cm⁻¹ or more between like bands, 19 have the right sign, and their median error is 60%. 2 more measured bands couldn't be matched with a calculated one. 1 hadn't finished, and couldn't turn the verdict. That missed our marks, which were a median of 2.5%, nine in ten within 6%, four signs in five, and differences to 50%."}], "members": [{"member": "Si(100)-(2×1), with one H on each dimer atom", "r²SCAN+rVV10": 1104.0, "rev-vdW-DF2": 1073.0, "PBEsol": 1091.0}, {"member": "α-cristobalite SiO₂(101) with 4.9 single silanols per nm²", "r²SCAN+rVV10": 1097.0, "rev-vdW-DF2": 1063.0, "PBEsol": 1086.0}, {"member": "β-Si₃N₄(0001) with 6.0 NH₂ and 6.0 NH per nm²", "r²SCAN+rVV10": 1096.0, "rev-vdW-DF2": 1068.0, "PBEsol": 1097.0}], "agreement": {"margin": 10.0, "all methods": {"on_each_member's_sign": {"agree": 3, "disagree": 0}, "on_each_pair's_order": {"agree": 0, "disagree": 0, "too_close_to_tell": 3}}, "rev-vdW-DF2 against r²SCAN+rVV10": {"on_each_member's_sign": {"agree": 3, "disagree": 0}, "on_each_pair's_order": {"agree": 0, "disagree": 0, "too_close_to_tell": 3}, "mean_difference": -31.0, "mean_absolute_difference_as_percent_of_the_mean_size": 2.8, "mean_absolute_difference_in_changes_between_members_as_percent_of_their_mean_size": null}, "PBEsol against r²SCAN+rVV10": {"on_each_member's_sign": {"agree": 3, "disagree": 0}, "on_each_pair's_order": {"agree": 0, "disagree": 0, "too_close_to_tell": 3}, "mean_difference": -7.67, "mean_absolute_difference_as_percent_of_the_mean_size": 0.8, "mean_absolute_difference_in_changes_between_members_as_percent_of_their_mean_size": null}}}, {"quantity": "the harmonic wavenumber of the highest heavy-atom stretch of O on A and M, after the step, in cm⁻¹", "methods_and_checks": ["Plane-wave PAW DFT on slabs in VASP 6.6.1, with each method's force constants at its own minimum, for the atoms around the named group alone. In the quantity's name, M stands for an added group's central atom, A for one of the face's own atoms other than C, N, O or a chalcogen, and Hal for a halogen. A mean is over r²SCAN+rVV10's modes of that motion, by our code's assignment, whatever their phase or intensity, so neither it nor a highest mode need be where a member's band peaks. The other methods' modes are matched to those. Anharmonicity, which these values lack, lowers a stretch of H by about 4%, or more if it's hydrogen-bonded. Against 27 measured bands of groups on oxides and nitrides, mostly as powders or films, r²SCAN+rVV10's wavenumbers (with anharmonicity for stretches of H, and otherwise harmonic) are a median 1.5% off, or 27 cm⁻¹, with 11 too high. 25 are within 6%, and the worst is 9% off. Of 24 differences of 20 cm⁻¹ or more between like bands, 19 have the right sign, and their median error is 60%. 2 more measured bands couldn't be matched with a calculated one. 1 hadn't finished, and couldn't turn the verdict. That missed our marks, which were a median of 2.5%, nine in ten within 6%, four signs in five, and differences to 50%."], "members": [{"member": "amorphous SiO₂ with 4.1 OH per nm²", "note": "Here it's the highest heavy-atom stretch of O on two Si.", "r²SCAN+rVV10": 1166.0, "rev-vdW-DF2": 1126.0, "PBEsol": 1118.0}, {"member": "α-cristobalite SiO₂(101) with 4.9 single silanols per nm²", "note": "Here it's the highest heavy-atom stretch of O on two Si.", "r²SCAN+rVV10": 1149.0, "rev-vdW-DF2": 1107.0, "PBEsol": 1120.0}], "agreement": {"margin": 10.0, "all methods": {"on_each_member's_sign": {"agree": 2, "disagree": 0}, "on_each_pair's_order": {"agree": 0, "disagree": 0, "too_close_to_tell": 1}}, "rev-vdW-DF2 against r²SCAN+rVV10": {"on_each_member's_sign": {"agree": 2, "disagree": 0}, "on_each_pair's_order": {"agree": 1, "disagree": 0}, "mean_difference": -41.0, "mean_absolute_difference_as_percent_of_the_mean_size": 3.5, "mean_absolute_difference_in_changes_between_members_as_percent_of_their_mean_size": 11.8}, "PBEsol against r²SCAN+rVV10": {"on_each_member's_sign": {"agree": 2, "disagree": 0}, "on_each_pair's_order": {"agree": 0, "disagree": 0, "too_close_to_tell": 1}, "mean_difference": -38.5, "mean_absolute_difference_as_percent_of_the_mean_size": 3.3, "mean_absolute_difference_in_changes_between_members_as_percent_of_their_mean_size": 111.8}}}]}